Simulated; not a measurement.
{"formula": "Cu2WS4", "space_group": "P-42m", "property": "lattice thermal conductivity", "of": {"temperature_K": 600}, "method": {"name": "the phonons' Boltzmann equation with three-phonon, four-phonon and isotope scattering, and wave-like tunnelling between branches, on forces from r²SCAN+rVV10", "program": "The DFT code, phono3py 4.13 and FourPhonon 1.3, with our own scripts for the force constants", "known_error": "In our test of r²SCAN+rVV10 near 300 K on 14 crystals of layers or chains, and none of molecules, it was typically a factor of 1.4 from the measured value, and mostly too high."}, "notes": ["The crystal is taken as perfectly ordered, and any mixing of its elements on one kind of site, as in a solid solution, would usually lower the conductivity, and greatly if their masses differ widely.", "The conductivity is a mean over directions, for the perfect lattice as it is at 0 K, whether or not that survives to this temperature.", "The force constants were fitted to the forces in 148 randomly displaced supercells, with Born charges found by perturbation theory with r²SCAN.", "Across weak bonds the value is the least sure: in three layered crystals, other random supercells moved it by 11 to 24%, and the ratio of the best direction to the worst by up to 37%.", "The strongest bonds set the cubic forces' share, which says little of a loosely held atom.", "The carriers' medians are weighted by the heat that each mode carries, and that of the free path needn't be the product of the other two. These medians follow whichever modes still carry the heat, so more scattering can raise them.", "The carriers' speed along a direction is only its part that way, and the figures that name no direction are of the mean.", "Branches are counted from the lowest at each wavevector.", "The phonons' mesh has 1,573 wavevectors, and a listed mode's share of the heat is that of all its equivalent wavevectors together. The modes nearest Γ also stand for the longer waves that the mesh misses, so their shares, and those of the lowest frequencies, depend on the mesh. The four-phonon rates are sampled at random, so the lifetime and share of a mode that is scattered mostly that way can be far off.", "Tunnelling between branches is in the conductivity, and is left out of the shares of the heat and of the medians.", "The grains' walls are taken to scatter every phonon. The values by axis within one grain have the bulk crystal's tunnelling.", "Wavevectors q are in the reciprocal axes of the conventional cell.", "The values leave out spin–orbit coupling.", "The remaining notes are on the crystal's structure and ground state.", "r²SCAN+rVV10 puts Cu's and Ag's filled d levels too high, so such a compound's gap is typically 0.6 to 1.1 eV too narrow, and can close."], "caution": "The crystal's structure or ground state is in some doubt; see the notes after the results.", "structure": {"cell": {"a": 5.384, "c": 5.188}, "sites": [["Cu", "2e", 0.5, 0, 0], ["W", "1a", 0, 0, 0], ["S", "4n", 0.2394, 0.2394, 0.2487]], "relaxed_in": "r²SCAN+rVV10", "starting_structure": "a calculated one from the Materials Project"}, "values": {"conductivity_W_per_m_K": 3.4, "conductivity_by_axis_W_per_m_K": {"a": 4.7, "b": 4.7, "c": 0.83}, "isotopically_pure_conductivity_W_per_m_K": 3.4, "conductivity_in_100_nm_grains_W_per_m_K": 2.5, "conductivity_by_axis_within_one_100_nm_grain_W_per_m_K": {"a": 3.5, "b": 3.5, "c": 0.59}, "frequency_below_which_heat_is_carried_in_100_nm_grains_cm-1": {"50%": 52, "90%": 110}, "percent_of_heat_by_the_lowest_three_branches_in_100_nm_grains": 75, "lattice_thermal_diffusivity_mm2_per_s": 1.8, "isochoric_heat_capacity_MJ_per_m3_K": 1.87, "heat_carriers": {"median_free_path_nm": 25, "median_speed_km_per_s": 2.3, "median_lifetime_ps": 9.7, "percent_of_heat_capacity_that_carries_half_the_heat": 1.8}, "heat_carriers_along_the_best_direction": {"median_speed_km_per_s": 2.1, "median_lifetime_ps": 9.4, "percent_of_heat_capacity_that_carries_half_the_heat": 1.1}, "heat_carriers_along_the_worst_direction": {"median_speed_km_per_s": 1.1, "median_lifetime_ps": 19, "percent_of_heat_capacity_that_carries_half_the_heat": 0.32}, "frequency_below_which_heat_is_carried_cm-1": {"50%": 43, "90%": 108}, "percent_of_heat_by_frequency_cm-1": {"0 to 20": 8, "20 to 40": 37, "40 to 60": 27, "60 to 80": 9, "80 to 100": 7, "100 to 120": 7, "over 120": 4}, "percent_of_heat_by_branch": {"1": 17, "2": 31, "3": 32, "4": 3, "5": 8, "6": 6, "7 to 21": 4}, "modes_that_carry_the_most_heat": [{"branch": 3, "at": "q = (1/11, 0, 1/13)", "equivalent_wavevectors": 8, "frequency_cm-1": 29, "speed_km_per_s": 4.6, "lifetime_ps": 33, "percent_of_heat": 4.8}, {"branch": 3, "at": "q = (1/11, 0, 0)", "equivalent_wavevectors": 4, "frequency_cm-1": 28, "speed_km_per_s": 4.8, "lifetime_ps": 41, "percent_of_heat": 4.0}, {"branch": 2, "at": "q = (1/11, 0, 0)", "equivalent_wavevectors": 4, "frequency_cm-1": 11, "speed_km_per_s": 2.0, "lifetime_ps": 130, "percent_of_heat": 2.1}, {"branch": 3, "at": "q = (1/11, 1/11, 1/13)", "equivalent_wavevectors": 8, "frequency_cm-1": 34, "speed_km_per_s": 3.9, "lifetime_ps": 21, "percent_of_heat": 1.9}, {"branch": 2, "at": "q = (1/11, 1/11, 1/13)", "equivalent_wavevectors": 8, "frequency_cm-1": 27, "speed_km_per_s": 3.0, "lifetime_ps": 31, "percent_of_heat": 1.8}, {"branch": 3, "at": "q = (1/11, 0, 2/13)", "equivalent_wavevectors": 8, "frequency_cm-1": 32, "speed_km_per_s": 3.9, "lifetime_ps": 20, "percent_of_heat": 1.7}, {"branch": 3, "at": "q = (1/11, 1/11, 0)", "equivalent_wavevectors": 4, "frequency_cm-1": 33, "speed_km_per_s": 4.0, "lifetime_ps": 29, "percent_of_heat": 1.6}, {"branch": 2, "at": "q = (2/11, 1/11, 1/13)", "equivalent_wavevectors": 16, "frequency_cm-1": 35, "speed_km_per_s": 3.3, "lifetime_ps": 13, "percent_of_heat": 1.4}], "heat_capacity_weighted_anharmonic_linewidth_percent_of_frequency": 3.9, "that_linewidth_without_four_phonon_scattering_percent": 2.4, "cubic_forces_at_classical_thermal_displacements_percent_of_harmonic": 24, "four_phonon_percent_of_heat_carrying_phonons_scattering": 18, "tunnelling_percent_of_conductivity": 4}, "ground_state": {"method": "r²SCAN+rVV10", "program": "dft", "energy_above_hull_meV_per_atom": 46, "magnetic_order": "none"}, "notes_on_the_results": {"notes": ["The conductivity would be 24% higher without four-phonon scattering, and 4% lower in the relaxation-time approximation.", "Our own correction for the longest sound waves, which phono3py's mesh samples poorly, gives 8% of the conductivity.", "Tunnelling isn't calculated again for the mean values without four-phonon scattering, with one isotope of each element and in grains, but is held at 0.15 W/(m K).", "By the fitted force constants, the lowest optical mode at Γ is 94 cm⁻¹, moving the atoms mostly along c, with 82% of its kinetic energy on Cu and 18% on S; and the lowest mode of the waves that double the cell, at Z, is 29 cm⁻¹, moving the atoms mostly perpendicular to c, with 41% of its kinetic energy on W, 32% on Cu and 28% on S. Under 40 cm⁻¹ the fit can be off by tens of cm⁻¹, and can hide a weak instability.", "A separate calculation of its harmonic spectrum, by frozen waves, found no imaginary mode at its own wavevectors.", "The remaining notes are on the crystal's structure and ground state.", "Another structure of this formula, a measured one (COD 7117863) in space group I-42m, lies 7 meV per atom below the crystal."]}, "run_times": {"this_property": ["Drawing of randomly displaced supercells: 1 s on 4 vCPUs (AMD EPYC).", "r²SCAN+rVV10 single point, 116 runs: from 8 s (28 atoms, 12 k-points) to 18 s (35 atoms, 9 k-points) on 16 vCPUs (AMD EPYC), summing to 23 min.", "r²SCAN+rVV10 single point, 36 runs (21 atoms): from 14 s (9 k-points) to 22 s (18 k-points) on 4 vCPUs (AMD EPYC), summing to 12 min.", "r²SCAN DFPT permittivity and Born charges with their ground state (7 atoms, 96 k-points, further k-points of its own for the field's response): 28 s on 4 vCPUs (AMD EPYC).", "phono3py and FourPhonon, phonon Boltzmann transport with three-phonon scattering and randomly sampled four-phonon processes, after a fit of force constants to given forces (7 atoms, 1,573 three-phonon q-points): 3.5 min on 16 vCPUs (AMD EPYC).", "Together these used 7.8 vCPU-hours."]}}